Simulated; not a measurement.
{"formula": "AuAsO4", "space_group": "I-4", "property": "relaxed structure and formation energy", "method": {"name": "r²SCAN", "program": "our DFT code", "known_error": "On oxides and halides in our tests, it missed measured formation enthalpies by 0.07 eV per atom and volumes by 1% on average. Its competing phases and elements may have used any of our builds. Put on one zero, their energies agreed within 0.13 meV per atom in nine of ten, but about one magnetic run in fifty ended in another state."}, "notes": ["A learned potential took the relaxation's first steps, and DFT finished it. No distortion of lower symmetry was looked for, except any that an order of spins or orbitals brings, so the crystal may be unstable against one.", "The values with spin–orbit coupling rest on a further run, with no atom moved. All the others leave it out. In our tests on six compounds, our DFT code and VASP differed by 0.01 eV per atom on average in the coupling's effect on the formation energy.", "The hull is built from a list of measured and predicted phases of these elements, in the same method. Most of those were relaxed by a learned potential and then loosely by DFT, which in a few left the potential's cell as it was.", "In our tests the cohesive energies of 22 transition metals missed by 0.4 eV per atom on average, and a compound carries its elements' errors in proportion.", "The formation energy is relative to fcc Au, black As (not its usual form) and O₂ molecules.", "In our tests on compounds of Rh, Ir, Pd, Pt or Au with oxygen or a halogen, the gap in r²SCAN was typically 30 to 50% narrower than HSE06's, which may itself be too wide."], "caution": "Some of these results are doubtful; see the notes after them.", "values": {"formation_energy_eV_per_atom": -0.759, "energy_above_hull_meV_per_atom": 51, "cohesive_energy_eV_per_atom": 3.7, "band_gap_eV": 2.4, "gap_is_direct": false, "least_direct_gap_eV": 2.58, "density_g_per_cm3": 6.85, "volume_Å3_per_atom": 13.57, "magnetic_order": "none", "formation_energy_with_spin_orbit_eV_per_atom": -0.775, "band_gap_with_spin_orbit_eV": 2.34, "least_direct_gap_with_spin_orbit_eV": 2.45, "dimensions_of_bonding": 3, "is_polar": false, "nearest_neighbours_Å": {"As–O": 1.7, "Au–O": 1.99}, "neighbours": {"Au": "4 O at 1.99 Å [AuO₄ square]", "As": "4 O at 1.70 Å [AsO₄ tetrahedron]", "O": "1 As at 1.70 Å and 1 Au at 1.99 Å (As–O–Au 121°)"}, "lowest_mixture_of_other_formulas": [{"formula": "As2O5", "space_group": "P2_12_12_1", "share_of_atoms": 0.583, "formation_energy_eV_per_atom": -1.209, "structure_is_from": "the Materials Project"}, {"formula": "Au2O3", "space_group": "Fdd2", "share_of_atoms": 0.417, "formation_energy_eV_per_atom": -0.144, "structure_is_from": "the Materials Project"}], "energy_above_that_mixture_meV_per_atom": 6}, "structure": {"cell": {"a": 6.035, "c": 4.471}, "sites": [["Au", "2a", 0, 0, 0], ["As", "2c", 0, 0.5, 0.25], ["O", "8g", 0.1175, 0.3081, 0.0198]], "relaxed_in": "r²SCAN", "before_relaxation": {"source": "a calculated one from the Open Quantum Materials Database", "space_group": "I-4", "cell": {"a": 5.931, "c": 4.455}, "sites": [["Au", "2a", 0, 0, 0], ["As", "2c", 0, 0.5, 0.25], ["O", "8g", 0.1352, 0.3112, 0.0143]]}}, "notes_on_the_results": {"notes": ["Through its 4 O, Au shares corners with 4 As. Through its 4 O, As shares corners with 4 Au.", "The crystal lies 51 meV per atom above another structure of this formula, one from the Materials Project in space group C2/c. That structure has a formation energy of −0.810 eV per atom and 15.3 Å³ per atom, and is listed with 12 atoms in its primitive cell. On its own mesh of k-points, that structure's gap is 2.4 eV in r²SCAN. The Materials Project or the COD lists a sample in that space group.", "No moments survive from a start with parallel spins.", "The band gap is indirect, from the zone-boundary point k = (0.5, 0, 0.5) to a point near k = (0.02, 0.49, 0). The least direct gap lies at a point near k = (0.46, 0.07, 0). Here k is in the reciprocal axes of the conventional cell."]}, "run_times": {"relaxation_and_ground_state": ["The learned potential PET-MAD, first guess at the structure, which DFT may not use (6 atoms): 12 s on 4 vCPUs (AMD EPYC).", "Our DFT code, r²SCAN single point, 3 runs (6 atoms): from 10 s (96 k-points) to 15 s (500 k-points) on 4 vCPUs (Intel Xeon), summing to 38 s.", "Our DFT code, r²SCAN relaxation (6 atoms, 108 k-points, 6 steps): 12 s on 4 vCPUs (Intel Xeon).", "Our DFT code, r²SCAN single point with band energies, 3 runs (6 atoms, 108 k-points): from 8 s (bands at 13 k-points) to 19 s (bands at 109 k-points) on 4 vCPUs (Intel Xeon), summing to 37 s.", "Our DFT code, r²SCAN+SOC single point with band energies (6 atoms, 96 k-points, bands at 12 k-points): 22 s on 4 vCPUs (Intel Xeon).", "Together these used 8.1 vCPU-minutes."]}}